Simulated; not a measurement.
{"formula": "Y2Au3Zn4Ga", "space_group": "P-4m2", "property": "plasma frequency and Fermi velocity", "method": {"name": "r²SCAN", "program": "The DFT code and BoltzTraP2 26.3.1", "known_error": "In our tests on 28 metals, its plasma frequencies missed the measured ones by 13% in the median and were mostly too high, most of all in the magnets Fe and FeSn, at 1.7 and 2.6 times the measured."}, "notes": ["BoltzTraP2 interpolated the bands from 693 irreducible k-points. The sums over the Fermi surface are at 300 K, without spin–orbit coupling. The plasma frequency is Drude's, unscreened. All electrons are taken to have one mean free path λ, which isn't calculated. Correlations that make electrons heavier are left out."], "values": {"plasma_frequency_eV": 5.78, "rms_fermi_velocity_1e5_m_per_s": 7.47, "resistivity_times_mean_free_path_1e-16_ohm_m2": 11.3, "lowest_plasma_frequency_eV": 4.43, "highest_plasma_frequency_eV": 6.35, "resistivity_times_mean_free_path_along_best_axis_1e-16_ohm_m2": 9.45, "resistivity_times_mean_free_path_along_worst_axis_1e-16_ohm_m2": 18.9}, "structure": {"cell": {"a": 4.061, "c": 11.472}, "sites": [["Y", "2g", 0, 0.5, 0.2432], ["Au", "1a", 0, 0, 0], ["Au", "2g", 0, 0.5, 0.6451], ["Zn", "1c", 0.5, 0.5, 0.5], ["Zn", "1d", 0, 0, 0.5], ["Zn", "2g", 0, 0.5, 0.8635], ["Ga", "1b", 0.5, 0.5, 0]], "relaxed_in": "r²SCAN", "starting_structure": "a calculated one from the Alexandria database"}, "ground_state": {"method": "r²SCAN", "program": "dft", "energy_above_hull_meV_per_atom": 53, "magnetic_order": "none"}, "notes_on_the_results": {"notes": ["The plasma frequency is 6.35 eV in the ab plane and 4.43 along c, with a root mean square of 5.78. On their own k-mesh, these sums have 0.43 states per eV and atom at the Fermi level.", "The resistivity times λ is 9.45 × 10⁻¹⁶ Ω m² in the ab plane and 18.9 along c, with a harmonic mean of 11.3."]}, "run_times": {"this_property": ["r²SCAN single point with band energies (10 atoms, 256 k-points, bands at 50 k-points): 31 s on 4 vCPUs (AMD EPYC).", "r²SCAN single point with band energies, 6 runs (10 atoms, 256 k-points): from 19 s (bands at 288 k-points) to 36 s (bands at 320 k-points) on 16 vCPUs (AMD EPYC), summing to 2.9 min.", "BoltzTraP2, band interpolation and Boltzmann transport, 4 runs (10 atoms, 8 bands): from 8 s (50 irreducible k-points) to 20 s (693 irreducible k-points) on 4 vCPUs (AMD EPYC), summing to 50 s.", "Together these used 51 vCPU-minutes."]}}